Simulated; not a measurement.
{"formula": "Nb4AlC3", "space_group": "P6_3/mmc", "property": "plasma frequency and Fermi velocity", "method": {"name": "r²SCAN", "program": "The DFT code and BoltzTraP2 26.3.1", "known_error": "In our tests on 28 metals, its plasma frequencies missed the measured ones by 13% in the median and were mostly too high, most of all in the magnets Fe and FeSn, at 1.7 and 2.6 times the measured."}, "notes": ["BoltzTraP2 interpolated the bands from 644 irreducible k-points. The sums over the Fermi surface are at 300 K, without spin–orbit coupling. The plasma frequency is Drude's, unscreened. All electrons are taken to have one mean free path λ, which isn't calculated. Correlations that make electrons heavier are left out."], "structure": {"cell": {"a": 3.142, "c": 24.278}, "sites": [["Nb", "4e", 0, 0, 0.157], ["Nb", "4f", "1/3", "2/3", 0.0552], ["Al", "2c", "1/3", "2/3", 0.25], ["C", "2a", 0, 0, 0], ["C", "4f", "1/3", "2/3", 0.6083]], "relaxed_in": "r²SCAN", "starting_structure": "a calculated one from the Materials Project"}, "values": {"plasma_frequency_eV": 3.08, "rms_fermi_velocity_1e5_m_per_s": 4.11, "resistivity_times_mean_free_path_1e-16_ohm_m2": 22.4, "lowest_plasma_frequency_eV": 2.28, "highest_plasma_frequency_eV": 3.42, "resistivity_times_mean_free_path_along_best_axis_1e-16_ohm_m2": 18.7, "resistivity_times_mean_free_path_along_worst_axis_1e-16_ohm_m2": 36.7}, "ground_state": {"method": "r²SCAN", "program": "dft", "energy_above_hull_meV_per_atom": 10, "magnetic_order": "none"}, "notes_on_the_results": {"notes": ["The plasma frequency is 3.42 eV in the ab plane and 2.28 along c, with a root mean square of 3.08.", "The resistivity times λ is 18.7 × 10⁻¹⁶ Ω m² in the ab plane and 36.7 along c, with a harmonic mean of 22.4."]}, "run_times": {"this_property": ["r²SCAN single point with band energies, 7 runs (16 atoms, 294 k-points): from 7 s (bands at 54 k-points) to 39 s (bands at 644 k-points) on 16 vCPUs, summing to 2.8 min.", "BoltzTraP2, band interpolation and Boltzmann transport, 4 runs (16 atoms, 8 bands): from 3 s (54 irreducible k-points) to 8 s (644 irreducible k-points) on 4 vCPUs (AMD EPYC), summing to 18 s.", "Together these used 46 vCPU-minutes."]}}